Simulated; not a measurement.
{"formula": "MnOF", "space_group": "C2/m", "property": "lattice thermal conductivity", "of": {"temperature_K": 600}, "method": {"name": "the phonons' Boltzmann equation with three-phonon, four-phonon and isotope scattering but none by spins, and wave-like tunnelling between branches, on forces from r²SCAN+U", "program": "The DFT code, phono3py 4.13 and FourPhonon 1.3, with our own scripts for the force constants", "known_error": "In our test of r²SCAN near 300 K on 7 crystals with such strongly damped phonons, it was typically a factor of 1.4 from the measured value, and mostly too low. None of those was a metal or a magnet, or held hydrogen."}, "notes": ["The crystal is taken as perfectly ordered, and any mixing of its elements on one kind of site, as in a solid solution, would usually lower the conductivity, and greatly if their masses differ widely.", "The conductivity is a mean over directions, for the perfect lattice as it is at 0 K, whether or not that survives to this temperature.", "The force constants were fitted to the forces in 118 randomly displaced supercells, with Born charges found by perturbation theory with PBEsol+U, on the crystal as relaxed in that, with a U of 3.9 eV on Mn.", "The strongest bonds set the cubic forces' share, which says little of a loosely held atom.", "The carriers' medians are weighted by the heat that each mode carries, and that of the free path needn't be the product of the other two. These medians follow whichever modes still carry the heat, so more scattering can raise them.", "The carriers' speed along a direction is only its part that way, and the figures that name no direction are of the mean.", "Branches are counted from the lowest at each wavevector.", "The phonons' mesh has 2,142 wavevectors, and a listed mode's share of the heat is that of all its equivalent wavevectors together. The modes nearest Γ also stand for the longer waves that the mesh misses, so their shares, and those of the lowest frequencies, depend on the mesh. The four-phonon rates are sampled at random, so the lifetime and share of a mode that is scattered mostly that way can be far off.", "Tunnelling between branches is in the conductivity, and is left out of the shares of the heat and of the medians.", "An element's sites are numbered in the order in which the structure lists them.", "The heat capacity and the diffusivity too are the vibrations' alone.", "Wavevectors q are in the reciprocal axes of the conventional cell.", "The remaining notes are on the crystal's structure and ground state.", "In our tests on oxides, the gap in r²SCAN with a U missed measured ones by 0.5 eV on average, and was about as often too wide as too narrow.", "r²SCAN+U can choose the wrong magnetic order, or give one to a crystal that really has none.", "With a U, an order of the d orbitals can distort a crystal far more than it really does."], "caution": "Some of these results are doubtful; see the notes after them.", "structure": {"cell": {"a": 7.291, "b": 6.154, "c": 2.985, "beta": 92.3}, "sites": [["Mn", "2a", 0, 0, 0], ["Mn", "2d", 0, 0.5, 0.5], ["O", "4g", 0, 0.3028, 0], ["F", "4i", 0.1884, 0, 0.4759]], "relaxed_in": "r²SCAN+U (U = 1.7 eV on Mn)", "starting_structure": "a calculated one from the Materials Project"}, "values": {"conductivity_W_per_m_K": 7.3, "conductivity_by_axis_W_per_m_K": {"a": 2.6, "b": 9.0, "c": 10}, "isotopically_pure_conductivity_W_per_m_K": 7.3, "conductivity_in_100_nm_grains_W_per_m_K": 6.0, "conductivity_by_axis_within_one_100_nm_grain_W_per_m_K": {"a": 2.2, "b": 7.2, "c": 8.6}, "frequency_below_which_heat_is_carried_in_100_nm_grains_cm-1": {"50%": 127, "90%": 385}, "percent_of_heat_by_the_lowest_three_branches_in_100_nm_grains": 57, "lattice_thermal_diffusivity_mm2_per_s": 2.1, "isochoric_heat_capacity_MJ_per_m3_K": 3.47, "heat_carriers": {"median_free_path_nm": 11, "median_speed_km_per_s": 3.9, "median_lifetime_ps": 2.5, "percent_of_heat_capacity_that_carries_half_the_heat": 2.1}, "heat_carriers_along_the_best_direction": {"median_speed_km_per_s": 3.2, "median_lifetime_ps": 2.1, "percent_of_heat_capacity_that_carries_half_the_heat": 2.1}, "heat_carriers_along_the_worst_direction": {"median_speed_km_per_s": 2.0, "median_lifetime_ps": 2.0, "percent_of_heat_capacity_that_carries_half_the_heat": 1.1}, "frequency_below_which_heat_is_carried_cm-1": {"50%": 112, "90%": 351}, "percent_of_heat_by_frequency_cm-1": {"0 to 100": 45, "100 to 200": 31, "200 to 300": 11, "300 to 400": 5, "400 to 500": 1, "500 to 600": 1, "600 to 700": 3, "over 700": 2}, "percent_of_heat_by_branch": {"1": 20, "2": 27, "3": 17, "4": 10, "5": 4, "6": 2, "7 to 18": 20}, "modes_that_carry_the_most_heat": [{"branch": 3, "at": "q = (1/7, 1/9, 0)", "equivalent_wavevectors": 4, "frequency_cm-1": 61, "speed_km_per_s": 9.2, "lifetime_ps": 10, "percent_of_heat": 2.4}, {"branch": 3, "at": "q = (0, 0, 1/17)", "equivalent_wavevectors": 2, "frequency_cm-1": 52, "speed_km_per_s": 7.8, "lifetime_ps": 20, "percent_of_heat": 2.0}, {"branch": 2, "at": "q = (0, 1/9, 1/17)", "equivalent_wavevectors": 4, "frequency_cm-1": 46, "speed_km_per_s": 5.1, "lifetime_ps": 27, "percent_of_heat": 1.9}, {"branch": 3, "at": "q = (0, 1/9, 0)", "equivalent_wavevectors": 2, "frequency_cm-1": 59, "speed_km_per_s": 9.6, "lifetime_ps": 13, "percent_of_heat": 1.8}, {"branch": 2, "at": "q = (0, 0, 1/17)", "equivalent_wavevectors": 2, "frequency_cm-1": 28, "speed_km_per_s": 4.2, "lifetime_ps": 59, "percent_of_heat": 1.7}, {"branch": 2, "at": "q = (0, 1/9, 0)", "equivalent_wavevectors": 2, "frequency_cm-1": 25, "speed_km_per_s": 4.1, "lifetime_ps": 52, "percent_of_heat": 1.3}, {"branch": 3, "at": "q = (0, 1/9, 1/17)", "equivalent_wavevectors": 4, "frequency_cm-1": 74, "speed_km_per_s": 8.3, "lifetime_ps": 6.8, "percent_of_heat": 1.3}, {"branch": 1, "at": "q = (1/7, 1/9, 0)", "equivalent_wavevectors": 4, "frequency_cm-1": 31, "speed_km_per_s": 3.8, "lifetime_ps": 23, "percent_of_heat": 0.9}], "heat_capacity_weighted_anharmonic_linewidth_percent_of_frequency": 4.1, "cubic_forces_at_classical_thermal_displacements_percent_of_harmonic": 22, "four_phonon_percent_of_heat_carrying_phonons_scattering": 19, "tunnelling_percent_of_conductivity": 7}, "ground_state": {"method": "r²SCAN+U", "program": "dft", "energy_above_hull_meV_per_atom": 11, "magnetic_order": "antiferromagnetic", "kind_of_order_is_decided_in_this_method": false}, "notes_on_the_results": {"notes": ["The forces are those of the antiferromagnetic state that was calculated, at 0 K. Its spins or orbitals then have less symmetry than the crystal, so the fit averages the force constants over their domains, and misses the harmonic forces by 2.5%. Heat that the spins carry is left out, and so is their scattering of phonons. That scattering would lower the lattice's part, above all where the spins are disordered. In our test at 300 K, MnF₂, MnO and MnTe, and NiO and Fe₂O₃ with a U, came out at 0.7 to 1.4 times their measured conductivities, but Cr₂O₃ at 3.4 times.", "The conductivity would be 26% higher without four-phonon scattering, and 2% lower in the relaxation-time approximation.", "Our own correction for the longest sound waves, which phono3py's mesh samples poorly, gives 8% of the conductivity.", "The grains' walls are taken to scatter every phonon. The conductivity in grains includes 0.52 W/(m K) of tunnelling, which was calculated again with the walls' scattering added to the modes' widths. The values by axis within one grain include tunnelling.", "Tunnelling isn't calculated again for the mean values without four-phonon scattering and with one isotope of each element, but is held at 0.52 W/(m K).", "By the fitted force constants, the lowest optical mode at Γ is 81 cm⁻¹, with 53% of its kinetic energy on F and 47% on O; and the lowest mode of the waves that double the cell, at the zone-boundary point q = (1, 0, 0), is 72 cm⁻¹, moving the atoms mostly along b, with 69% of its kinetic energy on Mn (35% on Mn1 and 33% on Mn2), 19% on O and 13% on F. A mode can be low because its atoms are heavy, so these shares needn't show which atom is held most loosely.", "At 600 K its phonons are strongly damped. Heat then also shifts their frequencies, which is left out, and can change the value by a third or more.", "A separate calculation of its harmonic spectrum, by frozen waves, found no imaginary mode at its own wavevectors.", "The remaining notes are on the crystal's structure and ground state.", "The crystal's relaxation began in space group Cmmm with 6 atoms in the primitive cell, and didn't keep that symmetry.", "The magnetic order is undecided, since the lowest states are too close to rank with confidence.", "In rougher runs, whose k-points may differ, another magnetic order lies only 1.2 meV per Mn above the one that is given, and has a gap in r²SCAN+U that is about 0.3 eV wider."]}, "run_times": {"this_property": ["Drawing of randomly displaced supercells: 2 s on 4 vCPUs (Intel Xeon).", "r²SCAN+U single point, 122 runs (spin-polarised): from 16 s (36 atoms, 18 k-points) to 80 s (60 atoms, 3×3×3 k-mesh) on 16 vCPUs (AMD EPYC), summing to 55 min.", "PBEsol+U single point, 4 runs (12 atoms, spin-polarised): from 6 s (36 k-points, light settings) to 8 s (64 k-points) on 4 vCPUs (AMD EPYC), summing to 27 s.", "PBEsol+U single point (12 atoms, 288 k-points, spin-polarised): 13 s on 16 vCPUs (AMD EPYC).", "PBEsol+U search for the lowest filling of the orbitals, 2 runs (12 atoms, 3×3×3 k-mesh, spin-polarised, light settings): 3 to 5 s each on 4 vCPUs (AMD EPYC).", "PBEsol+U relaxation (12 atoms, 64 k-points, spin-polarised, 6 steps): 10 s on 16 vCPUs (AMD EPYC).", "PBEsol+U single point with band energies, 3 runs (12 atoms, 288 k-points, spin-polarised): from 11 s (bands at 15 k-points) to 16 s (bands at 246 k-points) on 16 vCPUs (AMD EPYC), summing to 42 s.", "PBEsol+U DFPT permittivity and Born charges with their ground state (12 atoms, 120 k-points, further k-points of its own for the field's response, spin-polarised): 34 s on 16 vCPUs (AMD EPYC).", "phono3py and FourPhonon, phonon Boltzmann transport with three-phonon scattering and randomly sampled four-phonon processes, after a fit of force constants to given forces (6 atoms, 2,142 three-phonon q-points): 6.2 min on 16 vCPUs (AMD EPYC).", "Together these used 17 vCPU-hours."]}}